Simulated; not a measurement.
{"step": "SiH3Br* → SiH3* + Br*", "face": "HfSi(210)", "about": "Part of a network of reactions for the thermal atomic layer deposition of HfSi on itself. The slab was cut from the crystal at rev-vdW-DF2's lattice (a = 6.878, b = 3.778, c = 5.234 Å), and is 6.0 Å thick, with its lowest 42% of atoms held and Si outermost. In rev-vdW-DF2 it had the lowest surface energy of 39 endings of 9 low-index faces that aren't polar, each in its smallest cell, at chemical potentials midway between those of the film's equilibria with its two neighbouring solids. In rev-vdW-DF2's tests of this slab with Cl, CO and an adatom, a finer k-mesh than the energies' moved an energy of adsorption by up to 0.004 eV (0.2%), a wider cell (where the site was the same) by 0.009 eV (0.5%), and more held layers by 0.07 eV (4.1%), where the percentages are of those energies' mean size.", "method": "Plane-wave PAW DFT in our DFT code. rev-vdW-DF2 made the structures and vibrations, from starts that learned potentials proposed, and r²SCAN+rVV10, optB88-vdW and RPBE are single points on those structures. optB88-vdW is close kin to rev-vdW-DF2, so their agreement shows little, and RPBE has no dispersion, so it binds large fragments too weakly. A star marks what is adsorbed. Each fragment is alone in its cell on a clean face, where a film that grows is crowded and rough. Energies are electronic, with no zero-point energy unless they say so. The slab is Hf24Si24, with its lowest 20 atoms held, in a cell of 1.07 nm² by 22.5 Å, with a dipole correction. Its k-mesh is 2×2 shifted for structures and 3×3 for energies, which are extrapolated from a Gaussian smearing of 0.2 eV. Each energy had a search for lower electronic states. rev-vdW-DF2's also tested for a magnet, and the other methods have spin only where it found one. Wavenumbers are with the slab held still, so by the reduced mass the stretch of a bond to one of its atoms is too low, by up to about half where that atom is much the lighter. Reactants and products are each at their lowest found, and apart, from runs that aren't among those timed here. For a metal complex that any cycle doses, a whole silane, H2, O2, O3 and N2O, that is only among the forms in which it lands from the gas. Free molecules and solids were relaxed in rev-vdW-DF2 too, in cells and meshes of their own, and each method has one cutoff for them and the slab. Atoms count as bonded within 1.22 times the sum of their covalent radii plus 0.1 Å, and hollows of different stacking aren't told apart.", "search": "The learned potential PET-MAD began 18 scans and 40 guesses with the bonds half made, and refined the lowest, which it also tried at 24 other places. Another learned potential climbed from 32 copies of the lowest tops. DFT tried 2 of the lowest paths, and a lower one may exist. Moves between sites and conformers are taken to be faster than the step. One calculator jumped between all these structures, which is the likely cause of any warning on its trajectory's energy.", "known_errors": ["Against 15 barriers of small molecules on Ru, Rh, Ir and NiAl, derived from measurements (three are those of functionals that match molecular beams, one of them RPBE), the mean absolute error was 0.41 eV (46% of the mean size) in rev-vdW-DF2, 0.50 (55%) in r²SCAN+rVV10, 0.35 (39%) in optB88-vdW and 0.16 (18%) in RPBE. On average rev-vdW-DF2 put the 7 from the gas 0.56 eV (77%) too low, the 5 splittings on the surface 0.29 eV (31%) too low and the 3 recombinations 0.28 eV (22%) too high. In rev-vdW-DF2, 29 differences between them of over 0.2 eV (0.87 on average) were 58% off, and 86% had the right sign. So rev-vdW-DF2 missed our pass mark (0.2 eV and 25%, with differences under 50% off and 85% right in sign). RPBE met it. Trends between faces are barely tested. No measured case had a halogen, a precursor or a large ligand, or was on Mo or a silicide.", "A random 162 steps were searched again on PET-MAD alone, about three times as hard and from another seed. In rev-vdW-DF2 its top was over 0.1 eV lower (about 14% of a typical barrier) in 24, and that much higher in 11. Only 10 of the lower ones were converged saddles that lead to the products, and those were at most 0.5 eV lower.", "As a test of the program alone, VASP made r²SCAN+rVV10 single points on the same structures for 1099 steps of smaller fragments without spin. Its barriers differed from our DFT code's by a mean 0.004 eV (0.6% of their mean size), and by at most 0.03."], "outcome": "The top is a saddle that was converged on DFT's forces, with a negative curvature along its mode. DFT relaxations from its two sides gave the structures before and after it. Those could stop at 0.05 eV/Å, so either may be a shelf and no true minimum.", "top_above_the_reactants_eV": {"rev-vdW-DF2": 0.45, "r²SCAN+rVV10": 0.54, "optB88-vdW": 0.4, "RPBE": 0.44, "range": "0.14 eV, 31% of their mean size (0.14 eV without RPBE)"}, "top_above_the_free_molecule_eV": {"rev-vdW-DF2": -1.32, "r²SCAN+rVV10": -1.31, "optB88-vdW": -1.27, "RPBE": -0.38, "range": "0.94 eV, 88% of their mean size (0.05 eV without RPBE)", "signs": "agree"}, "reaction_energy_eV": {"rev-vdW-DF2": -0.34, "r²SCAN+rVV10": -0.37, "optB88-vdW": -0.39, "RPBE": -0.43, "range": "0.09 eV, 24% of their mean size (0.05 eV without RPBE)", "signs": "agree"}, "rates": {"about": "By transition-state theory, at kT/h over the highest in free energy of the top and the two sides, with no tunnelling, diffusion or count of equivalent paths. Where two fragments meet, a constant is per site, and is to be multiplied by both coverages. The adsorbate's atoms vibrate harmonically on a rigid slab, with imaginary modes and those under 50 cm⁻¹ raised to that, which understates the entropy of what is loosely bound.", "°C": [200, 300, 400], "forward": {"rev-vdW-DF2_zero_point_change_to_the_top_eV": 0.0, "rev-vdW-DF2_prefactor_over_the_top_at_300_°C_per_s": "4.8e+12", "log10_rate_constant_per_s": {"rev-vdW-DF2": [7.9, 8.7, 9.3], "r²SCAN+rVV10": [6.9, 7.9, 8.7], "optB88-vdW": [8.4, 9.1, 9.7], "RPBE": [7.9, 8.8, 9.4], "range": [1.5, 1.2, 1.0], "range_without_RPBE": [1.5, 1.2, 1.0]}}, "backward": {"rev-vdW-DF2_zero_point_change_to_the_top_eV": 0.01, "rev-vdW-DF2_prefactor_over_the_top_at_300_°C_per_s": "4.5e+12", "log10_rate_constant_per_s": {"rev-vdW-DF2": [4.2, 5.7, 6.8], "r²SCAN+rVV10": [2.9, 4.6, 5.8], "optB88-vdW": [4.2, 5.7, 6.7], "RPBE": [3.3, 4.9, 6.1], "range": [1.3, 1.1, 1.0], "range_without_RPBE": [1.3, 1.1, 1.0]}}, "from_the_gas": {"about": "Of an ideal gas that is trapped at every collision, and then either leaves or takes this step, on 15 sites a nm².", "collisions_per_site_and_s_at_10_Pa": [7700.0, 7000.0, 6400.0], "log10_chance_per_collision": {"rev-vdW-DF2": [0.0, 0.0, 0.0], "r²SCAN+rVV10": [0.0, 0.0, 0.0], "optB88-vdW": [0.0, 0.0, 0.0], "RPBE": [-0.5, -1.0, -1.3], "range": [0.5, 1.0, 1.3], "range_without_RPBE": [0.0, 0.0, 0.0]}}}, "in_rev-vdW-DF2": {"apart": {"SiH3Br*": "Si to 2 Hf and 1 Si; H to 1 Hf (×2); Br to 1 Hf", "Br*": "Br to 1 Hf", "SiH3*": "Si to 2 Hf and 1 Si; H to 1 Hf (×2)"}, "along_the_path": {"before": {"eV_against_the_top_on_the_structures_mesh": -0.17, "parting_Si1–Br5_Å": 2.66, "bonded": "Si to 2 Hf and 1 Si; H to 1 Hf; Br to 1 Hf"}, "top": {"eV_against_the_top_on_the_structures_mesh": 0.0, "parting_Si1–Br5_Å": 3.22, "bonded": "Si to 2 Hf and 1 Si; H to 1 Hf; Br to 1 Hf"}, "after": {"eV_against_the_top_on_the_structures_mesh": -0.13, "parting_Si1–Br5_Å": 3.73, "bonded": "Si to 2 Hf; H to 1 Hf; Br to 2 Hf"}}, "at_the_top": {"bonds_to_the_slab_Å": {"Si1–Si(s)": [2.75], "Si1–Hf(s)": [2.82, 2.87], "H4–Hf(s)": [2.08], "Br5–Hf(s)": [2.71]}, "own_bonds_Å": {"Si1–H2": 1.51, "Si1–H3": 1.49, "Si1–H4": 1.57}, "bader_charge_e": -0.91, "bader_charges_e": {"Si1": 1.62, "H2": -0.63, "H3": -0.64, "H4": -0.68, "Br5": -0.58}, "work_function_eV": {"clean": 4.4, "with_it": 4.74}, "d_band_centre_of_the_bonded_atoms_when_clean_eV": 1.42, "largest_move_of_a_slab_atom_Å": 0.18, "wavenumbers_cm-1": "39i 58 70 138 166 241 363 458 580 727 914 1153 1743 2060 2134", "structure_Å": "Si1 0.00 0.00 1.71; H2 1.16 -0.56 2.49; H3 -0.92 0.63 2.69; H4 -0.81 -1.27 1.27; Br5 1.44 2.86 2.02; Hf(s) -0.69 -1.09 -0.80; Hf(s) 1.43 1.47 -0.31; Si(s) -1.43 1.50 -0.10"}}, "doubts": ["Some of these results are doubtful; see the notes after them."], "notes_on_the_results": {"doubts": ["On PET-MAD the molecule broke as it landed in 11 of 40 tries, so it probably also has a faster way to split than this one."]}, "run_times": ["a search for a fragment's poses with the learned potential PET-MAD (53 atoms): 265 s on 16 vCPUs (Intel Xeon).", "a search for a step's saddles with the learned potential PET-MAD (53 atoms): 356 s on 16 vCPUs (AMD EPYC).", "rev-vdW-DF2 search for a saddle and its ends in our DFT code, with the learned potential PET-MAD choosing the steps, 2 runs (53 atoms): 81 to 197 s each on 16 vCPUs (AMD EPYC).", "rev-vdW-DF2 relaxation of a slab in our DFT code (48 atoms): 69 s on 16 vCPUs (Intel Xeon).", "rev-vdW-DF2 single point on a slab in our DFT code, with a search for lower electronic states, 3 runs (48 to 53 atoms): 25 to 306 s each on 16 vCPUs (Intel Xeon).", "r²SCAN+rVV10 single point on a slab in our DFT code, with a search for lower electronic states, 2 runs (48 to 53 atoms): 90 to 102 s each on 16 vCPUs (AMD EPYC).", "optB88-vdW single point on a slab in our DFT code, with a search for lower electronic states, 2 runs (48 to 53 atoms): 50 to 74 s each on 16 vCPUs (AMD EPYC, Intel Xeon).", "RPBE single point on a slab in our DFT code, with a search for lower electronic states, 2 runs (48 to 53 atoms): 24 to 38 s each on 16 vCPUs (AMD EPYC, Intel Xeon).", "searches for saddles and their ends with a learned potential, and not DFT (53 atoms): 22 s on one shared H100.", "rev-vdW-DF2 force constants of an adsorbate by finite differences in our DFT code (53 atoms): 554 s on 16 vCPUs (AMD EPYC)."]}